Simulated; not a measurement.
{"formula": "KGaGeO4", "space_group": "P31c", "property": "electric field gradients and quadrupole couplings", "method": {"name": "r²SCAN", "program": "dft", "known_error": "In our tests on 74 crystals, 83 quadrupole couplings of various elements lay typically 10% from the measured ones, and within 25% four times in five, though small ones can be far off."}, "notes": ["The gradients are for atoms at rest. Vzz is the tensor's principal value of largest size. A coupling is the size of eQVzz/h, for the isotope's tabulated quadrupole moment Q (Stone, IAEA, INDC(NDS)-0833, 2021). A site's number counts its element's sites in the structure's order.", "The remaining notes are on the crystal's structure and ground state.", "The gap in r²SCAN is typically 20 to 30% too narrow, by our tests."], "structure": {"cell": {"a": 5.271, "c": 9.188}, "sites": [["K", "2a", 0, 0, 0], ["Ga", "2b", "1/3", "2/3", 0.1914], ["Ge", "2b", "1/3", "2/3", 0.8048], ["O", "2b", "1/3", "2/3", 0.9934], ["O", "6c", 0.0111, 0.3571, 0.747]], "relaxed_in": "r²SCAN", "starting_structure": "a guess, made by putting other elements into another crystal's structure, and relaxing or resizing it with learned potentials"}, "values": {"sites": {"K": {"Vzz_1e21_V_per_m2": -1.91, "asymmetry": 0.0, "isotope": "39K", "quadrupole_coupling_size_MHz": 2.78, "highest_NQR_line_MHz": 1.39}, "Ga": {"Vzz_1e21_V_per_m2": 1.96, "asymmetry": 0.0, "Vzz_axis": "along c (towards a neighbouring O)", "isotope": "69Ga", "quadrupole_coupling_size_MHz": 8.09, "highest_NQR_line_MHz": 4.04}, "Ge": {"Vzz_1e21_V_per_m2": 1.11, "asymmetry": 0.0, "isotope": "73Ge", "quadrupole_coupling_size_MHz": 5.27, "highest_NQR_line_MHz": 0.879}, "O1": {"Vzz_1e21_V_per_m2": 12.2, "asymmetry": 0.0, "isotope": "17O", "quadrupole_coupling_size_MHz": 7.53, "highest_NQR_line_MHz": 2.26}, "O2": {"Vzz_1e21_V_per_m2": 10.2, "asymmetry": 0.49, "isotope": "17O", "quadrupole_coupling_size_MHz": 6.32, "highest_NQR_line_MHz": 1.82}}}, "ground_state": {"method": "r²SCAN", "program": "dft", "energy_above_hull_meV_per_atom": 0, "magnetic_order": "none"}, "notes_on_the_results": {"notes": ["By Löwdin's projections, Ga's p orbital along the axis of Vzz holds 0.43 electrons, and the two across it 0.43 each on average. These counts move charge from anions to cations, so they compare only between sites with like neighbours, and to about 0.03 electron. In our tests an imbalance of under 0.2 electron followed the gradient poorly."]}, "run_times": {"this_property": ["r²SCAN single point with electric field gradients (14 atoms, 196 k-points): 22 s on 4 vCPUs (Intel Xeon).", "r²SCAN single point (14 atoms, 196 k-points): 29 s on 4 vCPUs (Intel Xeon).", "Together these used 3.4 vCPU-minutes."]}}